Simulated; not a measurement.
{"formula": "RhCu3", "space_group": "Pm-3m", "property": "electric field gradients and quadrupole couplings", "method": {"name": "r²SCAN", "program": "dft", "known_error": "In our tests on 74 crystals, 83 quadrupole couplings of various elements lay typically 10% from the measured ones, and within 25% four times in five, though small ones can be far off."}, "notes": ["The gradients are for atoms at rest. Vzz is the tensor's principal value of largest size. A coupling is the size of eQVzz/h, for the isotope's tabulated quadrupole moment Q (Stone, IAEA, INDC(NDS)-0833, 2021)."], "values": {"sites": {"Rh": {"Vzz_1e21_V_per_m2": 0.0}, "Cu": {"Vzz_1e21_V_per_m2": 1.38, "asymmetry": 0.0, "Vzz_axis": "along ⟨100⟩", "isotope": "63Cu", "quadrupole_coupling_size_MHz": 7.36, "highest_NQR_line_MHz": 3.68}}}, "structure": {"cell": {"a": 3.647}, "sites": [["Rh", "1a", 0, 0, 0], ["Cu", "3c", 0, 0.5, 0.5]], "relaxed_in": "r²SCAN", "starting_structure": "a calculated one from the Open Quantum Materials Database"}, "ground_state": {"method": "r²SCAN", "program": "dft", "energy_above_hull_meV_per_atom": 41, "magnetic_order": "none"}, "notes_on_the_results": {"notes": ["Among the atoms of Cu, Vzz lies along 3 different directions.", "By Löwdin's projections, Cu's d orbitals hold 9.74 electrons, and dxy + dx²−y² − (dxz + dyz)/2 − dz² is −0.05, with z along the axis of Vzz. These counts move charge from anions to cations, so they compare only between sites with like neighbours, and to about 0.03 electron. A positive imbalance makes Vzz more positive, but uneven p orbitals, which aren't counted, often outweigh it.", "The remaining notes are on the crystal's structure and ground state.", "Another structure of this formula, one from Alexandria in space group Pnma, lies 31 meV per atom below the crystal."]}, "run_times": {"this_property": ["r²SCAN single point with electric field gradients, 2 runs (4 atoms): 12 s (8,788 k-points) and 30 s (21,296 k-points) on 4 vCPUs (Intel Xeon).", "r²SCAN single point (4 atoms, 4,394 k-points): 11 s on 4 vCPUs (Intel Xeon).", "Together these used 3.5 vCPU-minutes."]}}